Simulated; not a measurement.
{"defect": "a vacancy of O", "passivant": "F", "place": "2.0 Å into the amorphous SiO₂ from interface 1, monoclinic HfO₂(001) under amorphous SiO₂", "stack": "monoclinic HfO₂(001) on amorphous SiO₂", "series": ["the passivants of one O vacancy (at O211, a vacancy of O) in a stack of monoclinic HfO₂(001) on amorphous SiO₂, by the passivant", "F at the O vacancy of amorphous SiO₂ in a stack of monoclinic HfO₂(001) on amorphous SiO₂, by its depth at interface 1, monoclinic HfO₂(001) under amorphous SiO₂"], "model": "The clean cell has 267 atoms and is 11.5 × 11.6 Å in the plane. It repeats 13 Å of monoclinic HfO₂ and 14 Å of amorphous SiO₂, with no vacuum. The periodic stack has 13 Å of monoclinic HfO₂(001), at its own lattice, and 14 Å of amorphous SiO₂, with two abrupt interfaces and no hydrogen. The glass was melted and quenched between the crystal's faces, with springs to keep the crystal whole, on the learned potential NEP89, and then annealed on the learned potential PET-MAD, while a restraint kept the layers from polarising along the normal. This one was chosen from 8 that r²SCAN relaxed, by their energies, gaps, built-in fields and odd coordinations. r²SCAN aged it by keeping whichever of 377 local disturbances lowered it, and relaxed its atoms and its period. It is one model of many possible local structures.", "method": "Plane-wave PAW DFT in our DFT code, with waves that fade out about a cutoff of 510 eV and end at 561, the one k-point (¼, ¼, ¼) and 0.01 eV of Gaussian smearing. The meta-GGA r²SCAN and the screened hybrid HSE06 each relaxed all the atoms, at a fixed lattice. The learned potential PET-MAD, which knows no charge, relaxed 44 starts of the bare defect and 44 with the passivant, and proposed their forms. Rough neutral single points, and then the relaxed states' orbitals, suggested which charges could be stable with the Fermi level between about -0.5 and 6.9 eV on HSE06's scale below. No charge past ±4 was tried, nor past ±2 in a cell that differs from the clean one only by an O atom or an added H. r²SCAN relaxed the likeliest forms, and any that were built by rule, with the charge +2, +1 or 0 when bare and +3, +2, +1, 0 or −1 with the passivant. In each charge that the bare defect or the passivated one held, it also relaxed any new form among the lowest two that another learned potential found from those forms and 32 or more distortions. For the bare and the passivated defect that search had two rounds, whose starts and forms are counted together, repeats included. The second had more and other distortions, and handed up to twice as many forms to r²SCAN. HSE06 relaxed the lowest of them, and further starts. Each charge's lowest state was then solved again with a free spin and a search for lower electronic states. A charge counts only if it stays at the defect, and its periodic images are removed by this study's own solution of Komsa and Pasquarello's model for layered dielectrics. The single points are only of the charges that HSE06 holds. So small a cell can't show a shallow level. A layer's band edges are calculated apart, in the same functional on a k-mesh, and lined up by the potential at its inner atoms. They are the bulk material's, and lack a thin layer's confinement, though a monolayer's are those of the lone sheet. A crystal's have r²SCAN's shift from spin–orbit coupling, which nothing else has, and a glass's lie in the tails of its bands. No energy has vibrations or temperature.", "known_errors": "Against 10 measured activation energies of H₂'s reaction with dangling bonds and of the H's loss, with zero-point terms, HSE06 was 0.35 eV off on average (16% of their size). That missed our marks, but beat predicting no change between like cases. The others' mean misses were: HISS 0.36 eV (17%), r²SCAN 0.39 eV (18%). At the Si and Ge of a channel, its barriers counted from H₂ in the gas were on average 0.33 eV too low (21%), and its energies to free an H atom 0.48 eV too high (18%). Some of the measured barriers count from H₂ dissolved in the oxide, which could move that first error by 0.1 eV (6%) either way. Those are all in Si, SiGe, SiC or SiO₂, and no other material's, passivant's or step's energy was checked. r²SCAN's anharmonic X–H stretches were on average 2.6% from 12 measured ones, some of them on free surfaces. That failed our check, as it did no better between like cases than predicting no change. Against 10 measured levels of dangling bonds at Si and SiC under SiO₂, HSE06 was 0.58 eV off on average (28% of the gap). That failed our check, as it did no better between like cases than predicting no change. On Si its +1/0 levels were on average 0.31 eV too low (28%), and its 0/−1 levels 0.13 eV too high (12%). On SiC those of a C adatom over a second-layer C, which may not be the measured centre, were 2.01 eV too high (62%). Against 46 measured levels of main-group defects in bulk crystals, placed in the middle of such stacks' channels, HSE06 gave a value for 43, and was 0.13 eV off on average (7% of the gap). That missed our marks, but beat predicting no change between like cases. Against 24 measured levels of transition metals placed likewise, HSE06 was 0.18 eV off on average (13% of the gap). That passed our check. Against 9 measured levels in insulators, which are less surely assigned, HSE06 gave a value for 7, and was 0.54 eV off on average (8% of the insulator's calculated gap), mostly too low. That missed our marks, but beat predicting no change between like cases. Against 36 measured valence offsets at insulators, HSE06 was 0.73 eV off on average (36% of their size), mostly too low. That missed our marks, but beat predicting no change between like cases. HSE06's isotropic hyperfine couplings were a median of 22% from 9 measured ones. That missed our marks, but beat predicting no change between like cases. This stack's HSE06 barrier for holes from monoclinic HfO₂ into amorphous SiO₂, as a mean over its interfaces, is 0.44 eV (43%) under the median of 2 laboratories' measurements. A 4×4 k-mesh moved r²SCAN's formation energies of seven defects by up to 0.03 eV (about 1%) in a stack on Si that is 12 Å wide, and a Si vacancy's by 0.18 eV (about 5%) in one of 11 Å. The search for forms had one round unless the method says two, and it can miss a lower one, above all in a glass. After one round, a harder search put some charge over 0.1 eV lower in r²SCAN in 18 of 70 random defects, by 0.55 eV on average (19% of those formation energies) and up to 1.3. After two, a third round did so in 8 of 50 others, by 0.47 eV on average (23% of those formation energies) and up to 1.0. A state with fewer than two unpaired electrons had our DFT code's light search for lower electronic states, and its standard one lowered none of 180 such states. In 139 defects, VASP's r²SCAN levels on the same structures differed by 0.02 eV on average (0.8% of the first layer's HSE06 gap). In 73 cases drawn at random, a wider search from another seed found a passivated form over 0.1 eV lower in r²SCAN for 21, by up to 3.44 eV (74% of its binding energy). In 69 cases, VASP's r²SCAN binding energy on the same structures differed by 0.03 eV on average (0.5%).", "notes": ["In HSE06's charge 0 the passivant has left the defect's own atoms, and bonds to Hf46 and Si152.", "The lone interstitial: In HSE06's charge −1 it brings the new bond Si167–F268. Charge +1 is lower in part of the gap, with holes in a new bond between two of the stack's anions beside the F.", "Bare: In r²SCAN charge 0 lies 0.57 eV lower, by its relaxation alone, once the defect has moved to a site nearby, which isn't counted here.", "Bare: The defect may have further levels in its own layer's wider gap, since a charge whose orbital lies in the bands of monoclinic HfO₂ can't be kept on it here.", "With the passivant: The defect may have further levels in its own layer's wider gap, since a charge whose orbital lies in the bands of monoclinic HfO₂ can't be kept on it here."], "conventions": "Edges, levels and orbitals count from each functional's own valence edge of monoclinic HfO₂, where that layer comes nearest to the bare defect, though a lone interstitial inside that layer counts from the edge at its own place. A built-in field makes that edge vary with depth, which moves any energy that changes the charge. A binding energy is what it takes to remove the passivant, and a reaction energy is negative where passivation gives energy off. An energy at an edge or at mid-gap has the Fermi level there in monoclinic HfO₂, and each defect in its lowest held charge. Atoms keep their numbers in the clean stack, added ones follow those, and z runs across the layers. Each near atom is at its periodic image nearest the defect, so a bond may cross the cell's edge. An IAO charge is an atom's charge in our DFT code's intrinsic atomic orbitals.", "band_edges_eV": {"HSE06": {"monoclinic HfO₂": {"valence": 0.0, "conduction": 5.68}, "amorphous SiO₂": {"valence": -0.55, "conduction": 6.93}}, "HISS": {"monoclinic HfO₂": {"valence": 0.0, "conduction": 6.51}, "amorphous SiO₂": {"valence": -0.62, "conduction": 7.92}}, "TASK": {"monoclinic HfO₂": {"valence": 0.0, "conduction": 5.51}, "amorphous SiO₂": {"valence": -0.48, "conduction": 8.02}}, "r²SCAN": {"monoclinic HfO₂": {"valence": 0.0, "conduction": 4.58}, "amorphous SiO₂": {"valence": -0.45, "conduction": 5.92}}, "G₀W₀ from HSE06, in the bulk crystal, on HSE06's scale, with no like correction to the defect's levels": {"known_error": "G₀W₀'s edges aren't shown to be better than the hybrids'. It has no vertex terms or vibrations, its gap of Si is 1.41 eV, or 26% over the 1.12 measured at room temperature, and a start from r²SCAN made seven crystals' gaps 6 to 15% narrower.", "monoclinic HfO₂": {"valence": -0.84, "conduction": 5.76}}}, "binding_energy_eV": {"against a free F atom": {"with both in charge +1": {"HSE06": 6.91, "HISS": 7.08, "r²SCAN": 7.06}, "with both in charge 0": {"HSE06": 5.3, "HISS": 5.62, "r²SCAN": 5.6}, "at the valence edge": {"HSE06": 2.65, "HISS": 2.14, "r²SCAN": 3.63}, "at mid-gap": {"HSE06": 5.49, "HISS": 5.4, "r²SCAN": 5.93}, "at the conduction edge": {"HSE06": 7.0, "HISS": 7.28, "r²SCAN": 6.94}}, "against interstitial F, as found at one place 4.7 Å into the amorphous SiO₂": {"at the valence edge, with that as the fluoride ion": {"HSE06": 3.33, "r²SCAN": 3.23}, "at mid-gap, with that as the fluoride ion": {"HSE06": 3.33, "r²SCAN": 3.23}, "at the conduction edge, with that as the fluoride ion": {"HSE06": 2.0, "r²SCAN": 1.95}, "at the valence edge, with that in its lowest charge, which in HSE06 is +1": {"HSE06": 1.5, "r²SCAN": 2.51}}}, "reaction_energy_at_mid-gap_eV": {"exchanging atoms with F₂ molecules": {"HSE06": -4.71, "HISS": -4.75, "r²SCAN": -5.07}, "from HF, giving off 1/2 H₂": {"HSE06": -1.81, "HISS": -1.71, "r²SCAN": -2.25}}, "effect on the gap of monoclinic HfO₂": {"bare, it has a deep level in the gap; with the passivant, it has a deep level in the gap": ["HSE06", "HISS", "TASK", "r²SCAN"]}, "lowest_held_charges_as_the_Fermi_level_rises_through_that_gap": {"bare": {"HSE06": ["+2", "0"], "HISS": ["+2", "0"], "TASK": ["+2", "0"], "r²SCAN": ["+2", "0"]}, "passivated": {"HSE06": ["+1", "−1"], "HISS": ["+1", "−1"], "TASK": ["+1", "−1"], "r²SCAN": ["+1", "−1"]}}, "charge_transition_levels_eV": {"bare": {"+2/+1, which are never the lowest together in HSE06": {"HSE06": 4.26, "HISS": 4.94, "TASK": 3.45, "r²SCAN": 3.43}, "+2/0": {"HSE06": 4.15, "HISS": 4.91, "TASK": 3.32, "r²SCAN": 3.36}, "+1/0, which are never the lowest together in HSE06": {"HSE06": 4.03, "HISS": 4.87, "TASK": 3.19, "r²SCAN": 3.29}}, "passivated": {"+1/0, which are never the lowest together in HSE06": {"HSE06": 5.64, "HISS": 6.33, "TASK": 5.61, "r²SCAN": 4.75}, "+1/−1": {"HSE06": 4.81, "HISS": 5.59, "TASK": 4.12, "r²SCAN": 4.0}, "0/−1, which are never the lowest together in HSE06": {"HSE06": 3.98, "HISS": 4.86, "TASK": 2.63, "r²SCAN": 3.25}}}, "agreement_of_the_functionals": {"spread_of_the_binding_energy_at_mid-gap": "0.53 eV, or 10% of HSE06's binding energy", "all_give_the_reaction_with_the_elements_one_sign": true}, "bare_at_mid-gap_in_HSE06": [{"charge": "+2", "net_spin_moment_mu_B": 0, "atoms": [{"atom": "Si163", "bonds_angstrom": {"O197": 1.584, "O202": 1.585, "O240": 1.586, "O196": 1.798}, "bond_angles_degrees": [100.0, 105.4, 110.6, 113.0, 113.4, 113.7], "iao_charge": 1.84, "iao_charge_in_the_clean_stack": 1.83}, {"atom": "Si161", "bonds_angstrom": {"O267": 1.66, "O249": 1.692, "O149": 1.709, "O191": 1.713, "O146": 1.803}, "iao_charge": 1.72, "iao_charge_in_the_clean_stack": 1.78}], "distances_across_the_defect_angstrom": {"Si163–Si161": 4.66}, "new_bonds_angstrom": {"Hf49–O146": 2.54, "O133–Si171": 1.98, "Si161–O191": 1.71, "Si161–O249": 1.69, "Si163–O196": 1.8}, "largest_move_of_a_host_atom_angstrom": {"within 5 Å": 1.62, "beyond": 1.01}, "included_correction_for_periodic_images_eV": 0.4}], "passivated_in_HSE06": [{"charge": "+1", "net_spin_moment_mu_B": 0, "atoms": [{"atom": "F268", "bonds_angstrom": {"Si163": 1.588}, "iao_charge": -0.55}, {"atom": "Si163", "bonds_angstrom": {"O197": 1.584, "F268": 1.588, "O240": 1.596, "O202": 1.622}, "bond_angles_degrees": [104.0, 107.3, 110.3, 111.2, 111.3, 112.5], "iao_charge": 1.91, "iao_charge_in_the_clean_stack": 1.83}, {"atom": "Si161", "bonds_angstrom": {"O267": 1.659, "O249": 1.705, "O191": 1.708, "O149": 1.709, "O146": 1.783}, "iao_charge": 1.71, "iao_charge_in_the_clean_stack": 1.78}], "distances_across_the_defect_angstrom": {"Si163–Si161": 3.82}, "new_bonds_angstrom": {"Hf49–O146": 2.49, "Si161–O191": 1.71, "Si161–O249": 1.7, "Si163–F268": 1.59}, "largest_move_of_a_host_atom_angstrom": {"within 5 Å": 1.22, "beyond": 0.59}, "included_correction_for_periodic_images_eV": 0.04, "near_atoms_angstrom": {"F268": [-0.01, -0.55, 0.54], "Si163": [0.26, -1.74, 1.56], "O249": [1.47, -1.2, -1.65], "O227": [-0.34, 1.91, -1.62], "Si152": [-1.74, 1.98, -0.78], "O267": [2.69, 0.01, 0.64], "Hf46": [0.66, 0.4, -2.68], "O237": [-1.82, 1.98, 0.83], "O149": [2.27, 1.08, -1.58], "Si161": [2.81, -0.42, -0.96], "O197": [-1.05, -2.62, 1.49], "O240": [0.48, -1.08, 3.0], "O202": [1.55, -2.61, 1.11], "O233": [-2.78, 0.93, -1.55], "O122": [-1.09, -0.46, -3.17], "O232": [-3.87, 0.53, 0.94], "O146": [3.53, -2.01, -0.59], "Hf42": [-3.07, -0.85, -2.78], "Si178": [3.98, -0.24, 1.61], "O145": [-2.35, 3.34, -1.43], "O191": [4.15, -0.22, -2.0]}}, {"charge": "0", "net_spin_moment_mu_B": 1, "atoms": [{"atom": "F268", "bonds_angstrom": {"Si152": 1.742, "Hf46": 2.324}, "bond_angles_degrees": [99.2], "iao_charge": -0.52}, {"atom": "Si163", "bonds_angstrom": {"O197": 1.612, "O240": 1.624, "O202": 1.657}, "bond_angles_degrees": [108.6, 108.6, 108.8], "iao_charge": 1.39, "iao_charge_in_the_clean_stack": 1.83}, {"atom": "Si161", "bonds_angstrom": {"O267": 1.666, "O249": 1.701, "O149": 1.705, "O191": 1.709, "O146": 1.786}, "iao_charge": 1.71, "iao_charge_in_the_clean_stack": 1.78}], "distances_across_the_defect_angstrom": {"Si163–Si161": 3.66}, "new_bonds_angstrom": {"Hf46–F268": 2.32, "Hf49–O146": 2.47, "O133–Si171": 2.1, "Si152–F268": 1.74, "Si161–O191": 1.71, "Si161–O249": 1.7}, "largest_move_of_a_host_atom_angstrom": {"within 5 Å": 1.23, "beyond": 0.49}, "hirshfeld_spins": {"Si163": 0.65}, "hyperfine_couplings_MHz": [{"atom": "Si163", "isotope": "Si-29", "isotropic": -1378.1, "principal_values": [-1499.2, -1317.7, -1317.5]}, {"atom": "F268", "isotope": "F-19", "isotropic": 202.6, "principal_values": [180.7, 181.2, 245.8]}, {"atom": "O197", "isotope": "O-17", "isotropic": -105.0, "principal_values": [-121.8, -97.3, -95.9]}, {"atom": "O240", "isotope": "O-17", "isotropic": -92.6, "principal_values": [-110.9, -83.9, -82.8]}], "localised_orbitals": [{"eV": 2.89, "spin": "up", "filling": 1.0, "share_on_the_near_atoms": 0.94, "largest_shares": {"Si163": 0.58}}, {"eV": 6.29, "spin": "down", "filling": 0.0, "share_on_the_near_atoms": 0.41, "largest_shares": {"Si163": 0.22}}], "included_correction_for_periodic_images_eV": 0.0}, {"charge": "−1", "net_spin_moment_mu_B": 0, "atoms": [{"atom": "F268", "bonds_angstrom": {"Si161": 1.589}, "iao_charge": -0.55}, {"atom": "Si163", "bonds_angstrom": {"O197": 1.625, "O240": 1.634, "O202": 1.648, "Si161": 2.357}, "bond_angles_degrees": [101.3, 103.5, 105.0, 107.9, 109.2, 128.5], "iao_charge": 1.35, "iao_charge_in_the_clean_stack": 1.83}, {"atom": "Si161", "bonds_angstrom": {"F268": 1.589, "O149": 1.594, "O267": 1.626, "Si163": 2.357}, "bond_angles_degrees": [93.8, 101.5, 110.5, 113.9, 114.2, 120.3], "iao_charge": 1.44, "iao_charge_in_the_clean_stack": 1.78}, {"atom": "Hf44", "bonds_angstrom": {"O191": 1.904, "O121": 2.015, "O118": 2.089, "O97": 2.108, "O135": 2.131, "O104": 2.256}, "iao_charge": 1.53, "iao_charge_in_the_clean_stack": 1.54}, {"atom": "O149", "bonds_angstrom": {"Si161": 1.594, "Hf46": 2.047}, "bond_angles_degrees": [128.7], "iao_charge": -0.87, "iao_charge_in_the_clean_stack": -0.86}, {"atom": "O146", "bonds_angstrom": {"Si184": 1.633, "Si157": 1.981, "Hf49": 2.192}, "bond_angles_degrees": [88.0, 96.3, 154.7], "iao_charge": -0.9, "iao_charge_in_the_clean_stack": -0.93}], "distances_across_the_defect_angstrom": {"Si163–Si161": 2.36}, "new_bonds_angstrom": {"Hf49–O146": 2.19, "O133–Si171": 1.88, "O146–Si157": 1.98, "Si161–Si163": 2.36, "Si161–F268": 1.59}, "broken_bonds_angstrom": {"Hf44–O149": 3.2, "O146–Si161": 4.11}, "largest_move_of_a_host_atom_angstrom": {"within 5 Å": 1.33, "beyond": 0.44}, "localised_orbitals": [{"eV": 1.0, "spin": "both", "filling": 1.0, "share_on_the_near_atoms": 0.92, "largest_shares": {"Si163": 0.24, "Si161": 0.22, "O149": 0.12, "O240": 0.09}}], "included_correction_for_periodic_images_eV": 0.05}], "higher_forms_with_the_passivant": {"charge +1": {"r²SCAN": [{"eV_higher": 0.78, "net_spin_moment_mu_B": 0, "new_bonds_angstrom": {"Si161–O191": 1.66, "Si163–F268": 1.59}}, {"eV_higher": 1.02, "net_spin_moment_mu_B": 0, "new_bonds_angstrom": {"Hf46–F268": 2.35, "Hf49–O146": 2.48, "O133–Si171": 2.0, "Si152–F268": 1.74, "Si161–O191": 1.72, "Si161–O249": 1.69, "Si163–O196": 1.81}}, {"eV_higher": 1.17, "net_spin_moment_mu_B": 0, "new_bonds_angstrom": {"Hf46–F268": 2.3, "Hf49–O146": 2.54, "Si152–F268": 1.75, "Si161–O191": 1.71, "Si161–O249": 1.7, "Si163–O256": 1.76}}]}, "charge 0": {"HSE06": [{"eV_higher": 0.16, "net_spin_moment_mu_B": 1, "new_bonds_angstrom": {"Hf49–O146": 2.48, "Si161–O191": 1.71, "Si161–O249": 1.7, "Si163–F268": 1.57}}], "r²SCAN": [{"eV_higher": 0.19, "net_spin_moment_mu_B": 1, "new_bonds_angstrom": {"Hf49–O146": 2.48, "Si161–O191": 1.71, "Si161–O249": 1.7, "Si163–F268": 1.58}}, {"eV_higher": 1.45, "net_spin_moment_mu_B": 1, "new_bonds_angstrom": {"Si163–F268": 1.59}}, {"eV_higher": 1.64, "net_spin_moment_mu_B": 1, "new_bonds_angstrom": {"Si161–F268": 1.59}}, {"eV_higher": 2.16, "net_spin_moment_mu_B": 1, "new_bonds_angstrom": {"Hf49–O146": 2.1, "O133–Si171": 1.88, "Si161–F268": 1.57}, "broken_bonds_angstrom": {"Hf44–O149": 3.06, "O146–Si161": 3.93}}]}, "charge −1": {"r²SCAN": [{"eV_higher": 0.34, "net_spin_moment_mu_B": 0, "new_bonds_angstrom": {"Hf46–F268": 2.36, "Si152–F268": 1.73, "Si161–Si163": 2.35}}, {"eV_higher": 0.5, "net_spin_moment_mu_B": 0, "new_bonds_angstrom": {"Hf49–O146": 2.27, "O133–Si171": 1.84, "O146–Si157": 1.93, "Si163–F268": 1.6}, "broken_bonds_angstrom": {"O146–Si161": 4.76}}, {"eV_higher": 0.72, "net_spin_moment_mu_B": 0, "new_bonds_angstrom": {"Hf46–F268": 2.46, "Hf49–O146": 2.29, "O133–Si171": 1.94, "O146–Si157": 1.94, "Si152–F268": 1.74, "Si161–Si163": 2.29, "Si161–O249": 1.76}, "broken_bonds_angstrom": {"Hf44–O149": 3.17, "O146–Si161": 3.16}}, {"eV_higher": 1.5, "net_spin_moment_mu_B": 0, "new_bonds_angstrom": {"Hf46–F268": 2.25, "Hf49–O146": 2.45, "Si152–F268": 1.73, "Si161–O191": 1.72, "Si161–O249": 1.71}}, {"eV_higher": 2.23, "net_spin_moment_mu_B": 0, "new_bonds_angstrom": {"Si163–F268": 1.59}}]}}, "charges_tried_and_not_held_with_the_passivant": {"r²SCAN": {"+3": "a hole lay in the stack's own filled states, wholly or in part", "+2": "a hole lay in the stack's own filled states, wholly or in part"}}, "run_times": ["r²SCAN relaxation in our DFT code, 55 runs (266 to 268 atoms): 128 to 2,858 s each on 16 vCPUs (AMD EPYC, AMD EPYC 9755, AMD EPYC 9R45, Intel Xeon, Intel Xeon 6975P-C).", "search of the defect's forms with the learned potential PET-MAD, 6 runs (266 to 268 atoms): 220 to 581 s each on 16 vCPUs (AMD EPYC, Intel Xeon).", "r²SCAN single point with a search for lower states in our DFT code, 7 runs (266 to 268 atoms): 174 to 846 s each on 32 vCPUs (AMD EPYC, Intel Xeon).", "r²SCAN rough single points on the proposed forms in our DFT code, 12 runs (266 to 268 atoms): 62 to 587 s each on 16 vCPUs (AMD EPYC, AMD EPYC 9755, Intel Xeon, Intel Xeon 6975P-C, Intel Xeon Platinum 8488C).", "relaxations with a learned potential, and not DFT, 18 runs (266 to 268 atoms): 4 to 19 s each on one shared H100.", "HSE06 relaxation in our DFT code, 5 runs (266 to 268 atoms): 392 to 949 s each on 32 vCPUs (AMD EPYC).", "HSE06 single point with a search for lower states in our DFT code (267 atoms): 61 s on one H200.", "HSE06 single point with a search for lower states in our DFT code, 3 runs (266 atoms): 2,086 to 2,977 s each on 32 vCPUs (Intel Xeon).", "HISS single point with a search for lower states in our DFT code, 6 runs (266 to 267 atoms): 71 to 111 s each on one H100.", "HISS single point with a search for lower states in our DFT code (267 atoms): 89 s on one H200.", "TASK single point with a search for lower states in our DFT code (266 atoms): 483 s on 32 vCPUs (AMD EPYC 9755).", "TASK single point with a search for lower states in our DFT code (267 atoms): 20 s on one H200.", "TASK single point with a search for lower states in our DFT code, 5 runs (266 to 267 atoms): 19 to 22 s each on one H100.", "r²SCAN relaxation in our DFT code, 29 runs (267 atoms): 15 to 64 s each on one H100.", "r²SCAN single point with a search for lower states in our DFT code, 4 runs (267 atoms): 19 to 22 s each on one H100.", "HSE06 relaxation in our DFT code, 6 runs (267 to 268 atoms): 24 to 131 s each on one H100.", "HSE06 single point with a search for lower states in our DFT code, 6 runs (267 to 268 atoms): 59 to 84 s each on one H100."]}